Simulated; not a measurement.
{"formula": "SrAg2SnS4", "space_group": "I222", "property": "second-order optical susceptibility", "method": {"name": "r²SCAN perturbation theory to third order, for the electrons at low frequency with the ions held", "program": "The DFT code, with our own scripts for the figures over directions", "known_error": "In our tests on CdTe, ZnGeP₂, GaAs and ZnO, whose gaps in r²SCAN are under 1.5 eV, the largest entries were 1.2, 1.2, 1.35 and 3.2 times those measured with infrared light (ZnO's by Zu et al., arXiv:2304.14532), and a smaller entry was far rougher."}, "notes": ["The response has local fields but no excitons, and keeps r²SCAN's own gap, which is about 0.6 eV on its k-mesh, though a mesh can miss the band edges.", "d is half of χ⁽²⁾, in Voigt's notation with x, y and z along a, b and c. Symmetry, and Kleinman's at low frequency, gives the entries that aren't listed, and all change sign in the inverted crystal.", "A powder's d is Kurtz and Perry's root mean square over orientations, which ignores phase matching. The largest d is a size, without its sign.", "The values leave out spin–orbit coupling.", "The remaining notes are on the crystal's structure and ground state.", "r²SCAN puts Cu's and Ag's filled d levels too high, so such a compound's gap is typically 0.6 to 1.1 eV too narrow, and can close."], "structure": {"cell": {"a": 6.9, "b": 7.125, "c": 7.824}, "sites": [["Ag", "4i", 0, 0, 0.3083], ["Sr", "2b", 0.5, 0, 0], ["Sn", "2d", 0, 0.5, 0], ["S", "8k", 0.202, 0.306, 0.8227]], "relaxed_in": "r²SCAN", "starting_structure": "a calculated one, made by putting other elements into a structure from the Materials Project or the Crystallography Open Database and relaxing it with the learned potential PET-OMat"}, "values": {"powder_d_pm_per_V": 4.54, "largest_d_with_pump_and_harmonic_polarised_alike_pm_per_V": 6.2, "light_polarised_for_that_d": "at θ = 55° from z and φ = 45° from x", "d_pm_per_V": {"d14": 5.37}, "refractive_indices_for_light_polarised": {"along a": 2.614, "along b": 2.538, "along c": 2.331}, "miller_ratio_pm_per_V": 0.032}, "ground_state": {"method": "r²SCAN", "program": "dft", "energy_above_hull_meV_per_atom": 0, "magnetic_order": "none"}, "notes_on_the_results": {"notes": ["Miller's ratio is the powder's d over the cube of the mean linear susceptibility. The run bounds its own numerical error at 0.02 pm/V in an entry of d."]}, "run_times": {"this_property": ["r²SCAN DFPT Raman tensors and χ⁽²⁾ with their ground state (8 atoms, 4×4×4 k-mesh, 6×6×6 k-mesh for the density and further k-points of its own for the field's response): 5.8 min on 16 vCPUs (Intel Xeon)."]}}